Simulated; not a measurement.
{"formula": "Hg3O2(SO4)", "space_group": "P3_1", "property": "spin–orbit splittings at the band edges", "method": {"name": "r²SCAN with spin–orbit coupling", "program": "dft", "known_error": "In our tests on 11 semiconductors with no atom heavier than tellurium, r²SCAN's split-off energies were typically 5% under the measured ones (in Carrier and Wei, arXiv:cond-mat/0403409), while its gaps are usually too narrow, and its spin splittings have had only one test against measurement (Sakano et al., arXiv:1205.3005)."}, "notes": ["The bands, and so the gap, were made self-consistent with spin–orbit coupling, with no atom moved.", "Coordinates of k are in the reciprocal axes of the conventional cell."], "caution": "Some of these results are doubtful; see the notes after them.", "structure": {"cell": {"a": 7.066, "c": 10.226}, "sites": [["Hg", "3a", 0, 0.2967, 0], ["Hg", "3a", 0.1908, 0.689, 0.3455], ["Hg", "3a", 0.5007, 0.3099, 0.9873], ["S", "3a", 0.0088, 0.7789, -0.0038], ["O", "3a", 0.0604, 0.266, 0.2558], ["O", "3a", 0.0762, 0.6746, 0.0982], ["O", "3a", 0.1149, 0.0124, 0.3921], ["O", "3a", 0.1509, 0.6703, 0.6203], ["O", "3a", 0.392, 0.2515, 0.2355], ["O", "3a", 0.4761, 0.3289, 0.7131]], "relaxed_in": "r²SCAN", "starting_structure": "a measured one from the Crystallography Open Database"}, "values": {"r²SCAN_gap_without_the_coupling_eV": 1.02, "r²SCAN_gap_with_the_coupling_eV": 0.98, "valence_top_at": "near k = (0.01, 0.47, 0.49)", "conduction_bottom_at": "Γ", "valence_spin_splitting_meV": 9, "valence_spin_splitting_coefficient_α_eV_Å": 0.14, "conduction_spin_splitting_meV": 0, "conduction_spin_splitting_coefficient_α_eV_Å": "under 0.05"}, "ground_state": {"method": "r²SCAN", "program": "dft", "energy_above_hull_meV_per_atom": 0, "magnetic_order": "none"}, "notes_on_the_results": {"notes": ["r²SCAN's gap with the coupling, 0.98 eV, is well under HSE06's with spin–orbit coupling, 2.07, which can make the spin splittings many times too large.", "Without the coupling, neither edge is a threefold level that lies clear of the other bands, so no split-off energy is given.", "Spins at the valence edge: the band's two branches lie 9.2 meV apart. The edge lies 0.034 Å⁻¹ from L, where time reversal makes them meet, and 2.1 meV higher than the band there. Near L they part by 2αk, with a linear coefficient α of 0.14 eV Å roughly along [3 2 0], 0.06 roughly along [1 −1 3], and next to nothing at right angles to both. The spins mix Rashba's pattern with a radial one. Their component along any one axis makes up at most 83% of their squared length, with each direction of k weighted by its splitting squared. The points that are equivalent to it, or nearly, have other axes, and over them all the share is 59%. Rashba's pattern makes up 62% of the spins' squared length, with the same weights.", "Spins at the conduction edge: the band's two branches lie within 1 meV of each other. Near Γ they have no splitting that is linear in k, or one with a coefficient under 0.05 eV Å. The fit gives about 0.006, which is too small to be resolved here.", "The remaining notes are on the crystal's structure and ground state.", "At its size, the gap in r²SCAN is typically 20 to 40% too narrow, by our tests, and can be under half the real one."]}, "run_times": {"this_property": ["r²SCAN+SOC single point with band energies (30 atoms, 24 k-points, with a search for the band edges over many further k-points): 1.8 min on 16 vCPUs (AMD EPYC)."]}}